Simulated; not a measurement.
{"formula": "Co10Ge3O16", "space_group": "R-3m", "property": "vacancy", "of": {"defect": "Co vacancy", "charge": 0}, "method": {"name": "r²SCAN+U (U = 2.3 eV on Co) supercell, relaxed in a fixed cell", "program": "dft", "known_error": ""}, "notes": ["Only the neutral defect was calculated, though in a crystal with a gap a charged one may cost less.", "An element's sites are numbered in the order in which the structure lists them.", "The remaining notes are on the crystal's structure and ground state.", "In our tests on oxides, the gap in r²SCAN with a U missed measured ones by 0.5 eV on average, and was about as often too wide as too narrow.", "r²SCAN+U can choose the wrong magnetic order, or give one to a crystal that really has none."], "values": {"formation_energy_with_its_atom_put_in_its_element_eV": null, "element_as": null, "change_of_net_moment_muB": null}, "structure": {"cell": {"a": 5.961, "c": 28.994}, "sites": [["Co", "3a", 0, 0, 0], ["Co", "9d", 0.5, 0, 0.5], ["Co", "18h", 0.1633, 0.8367, 0.5853], ["Ge", "3b", 0, 0, 0.5], ["Ge", "6c", 0, 0, 0.311], ["O", "6c", 0, 0, 0.1236], ["O", "6c", 0, 0, 0.3727], ["O", "18h", 0.1496, 0.8504, 0.4622], ["O", "18h", 0.1639, 0.8361, 0.7079]], "relaxed_in": "r²SCAN+U (U = 2.3 eV on Co)", "starting_structure": "a measured one from the Crystallography Open Database"}, "ground_state": {"method": "r²SCAN+U", "program": "dft", "energy_above_hull_meV_per_atom": 0, "magnetic_order": "ferrimagnetic"}, "notes_on_the_results": {"notes": ["Its energy isn't settled. It changes how the orbitals are filled over 5.1 Å away, so the supercell has left the crystal's state. In a supercell of 87 atoms that repeats every 10.3 Å, the calculation gave 2.95 eV for the vacancy on Co1, against Co's fitted energy. The cell's net moment changed by −1.00 μB. A lone vacancy's energy in this crystal may be very different, so nothing here counts as a value. A learned potential (PET-OMat) gave DFT its first guess. Two further starting structures for DFT, on one of the sites, had a new bond between two of the vacancy's anions. Those gave no clearly lower form."]}, "run_times": {"this_property": ["The learned potential PET-OMat, relaxations of a supercell with a vacancy (86 atoms, 5 defect positions): 3.1 min on 16 vCPUs (AMD EPYC).", "r²SCAN+U relaxation in a fixed cell, 34 runs (8 k-points, spin-polarised): from 84 s (86 atoms, 4 steps) to 33 min (86 atoms, 17 steps) on 16 vCPUs, summing to 5.1 h.", "r²SCAN+U single point (29 atoms, 24 k-points, spin-polarised): 40 s on 4 vCPUs (Intel Xeon).", "r²SCAN+U single point, 3 runs (spin-polarised): from 31 s (29 atoms, 81 k-points) to 1.9 min (86 atoms, 3×3×3 k-mesh) on 16 vCPUs (Intel Xeon), summing to 3.9 min.", "Together these used 83 vCPU-hours.", "Its runs, timed or not, include those on the perfect crystal, but not any shared ones behind its element's energy."]}}